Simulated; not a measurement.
{"formula": "NaPb2GaBr6", "space_group": "R3", "property": "refractive index and optical absorption", "method": {"name": "r²SCAN with spin–orbit coupling, by independent particles, with the shift that would give HSE06's gap without the coupling, and without excitons, local fields or phonons", "program": "dft", "known_error": "In our tests it missed 15 measured gaps of compounds of Tl, Pb or Bi by 0.4 eV on average, mostly too low, and eight refractive indices were 4% too high."}, "notes": ["Each transition is smeared by 0.1 eV, which limits how well an onset is placed.", "If this is a halide perovskite, its gap with the coupling is far too narrow: in our tests by 0.5 eV with germanium, and in static cubic cells by 1.1 to 2.1 with tin and 1.5 with lead.", "The remaining notes are on the crystal's structure and ground state.", "Without spin–orbit coupling, the gap in r²SCAN+rVV10 of a halide of Tl or Pb is typically about 10% too narrow.", "With spin–orbit coupling a gap in r²SCAN+rVV10 is usually too narrow, so it needn't be nearer the real one than the gap without."], "structure": {"cell": {"a": 7.566, "c": 20.517}, "sites": [["Na", "3a", 0, 0, 0], ["Pb", "3a", 0, 0, 0.1941], ["Pb", "3a", 0, 0, 0.6896], ["Ga", "3a", 0, 0, 0.4954], ["Br", "9b", 0.0097, 0.3199, 0.5977], ["Br", "9b", 0.037, 0.6747, 0.762]], "relaxed_in": "r²SCAN+rVV10", "starting_structure": "a calculated one from the Alexandria database"}, "values": {"refractive_index_at_long_wavelengths": 2.17, "electronic_permittivity": 4.72, "refractive_index_at_589_nm": 2.35, "refractive_index_at_589_nm_by_polarisation": {"across c": 2.36, "along c": 2.34}, "birefringence_at_long_wavelengths": 0.01, "birefringence_at_589_nm": 0.012, "abbe_number": null, "onset_of_direct_absorption_at_1_per_μm_eV": 2.45, "onset_above_band_gap_eV": 0.26, "onset_of_direct_absorption_at_10_per_μm_eV": 3.33, "direct_absorption_at_589_nm_per_μm": 0, "efficiency_of_an_ideal_solar_cell_0.5_μm_thick_by_direct_absorption_percent": 11.5}, "ground_state": {"method": "r²SCAN+rVV10", "program": "dft", "energy_above_hull_meV_per_atom": 82, "magnetic_order": "none"}, "notes_on_the_results": {"notes": ["Every transition is moved up by 0.39 eV, which without the coupling would make the least direct gap 3.41 eV, as in HSE06. The coupling narrows r²SCAN's least direct gap by 1.02 eV, to 2.01 eV, which the shift makes 2.40 eV. It narrows r²SCAN's band gap by 0.98 eV, and the same change turns the 3.17 eV in HSE06 into 2.19 eV.", "Some polarisation reaches 1 per μm at 2.43 eV, and at 2.55 eV all of them do, a spread of 0.13 eV. By axis, it is first reached at 2.43 eV across c and 2.55 eV along c.", "Up to 9 eV, the mean ε₂, smoothed by 0.1 eV, has peaks of 3.8 at 3.7 eV, 5.9 at 4.5 eV and 6.3 at 5.2 eV.", "The mean index rises by 0.2016 from 656 to 486 nm, for an Abbe number of 6.7, which doesn't count, since the crystal absorbs at or near those wavelengths.", "Sunlight (AM1.5G) offers 10.8 mA/cm² above the band gap of 2.19 eV, of which a film 500 nm thick on a mirror, with no reflection at its front, absorbs 6.7 by direct transitions. With only the radiative loss of a perfect absorber with that gap, a film's efficiency would be 11.5%.", "Without the coupling, by the same functional and shift, absorption would reach 1 per μm at 3.41 eV, which is 0.24 eV above its band gap of 3.17 eV; the index at 589 nm would be 2.23; the Abbe number would be 12.6; a film's efficiency would be 1.5%."]}, "run_times": {"this_property": ["r²SCAN single point, 2 runs (10 atoms): 14 s (3×3×3 k-mesh) and 26 s (5×5×5 k-mesh) on 4 vCPUs (Intel Xeon).", "r²SCAN single point with band energies, 4 runs (10 atoms, 3×3×3 k-mesh): from 16 s (bands at 15 k-points) to 47 s (bands at 45 k-points) on 4 vCPUs (Intel Xeon), summing to 2.2 min.", "HSE06 single point with band energies (10 atoms, 3×3×3 k-mesh, bands at 6 k-points): 37 s on 16 vCPUs (Intel Xeon).", "r²SCAN+SOC single point with band energies (10 atoms, 3×3×3 k-mesh, with a search for the band edges over many further k-points): 12 s on 16 vCPUs (Intel Xeon).", "r²SCAN+SOC single point with independent-particle optics (10 atoms, 4×4×4 k-mesh, 12×12×12 k-mesh for the optics, 210 bands): 9.4 min on 16 vCPUs (Intel Xeon).", "r²SCAN single point with independent-particle optics (10 atoms, 4×4×4 k-mesh, 12×12×12 k-mesh for the optics, 105 bands): 35 s on 16 vCPUs (AMD EPYC).", "r²SCAN single point with independent-particle optics (10 atoms, 4×4×4 k-mesh, 105 bands, k·p interpolation between the k-points): 94 s on 4 vCPUs (Intel Xeon).", "Together these used 3.2 vCPU-hours."]}}